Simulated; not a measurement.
{"formula": "Y2RuPd", "space_group": "P4/mmm", "property": "orbital make-up of the electronic states", "method": {"name": "r²SCAN, with Löwdin's projections of the states", "program": "our DFT code", "known_error": "In our tests on 61 crystals, our DFT code and VASP agreed within 0.05 eV on a centre and 1 point on a share nine times in ten, but another choice of orbitals often changes a share by 10 to 60% of itself, and typically moves a centre by 0.1 eV, or by 0.3 for an early metal's d and 0.7 for a metal's p."}, "notes": ["Our DFT code projects the states on free atoms' orbitals, made orthogonal by Löwdin's method, and our own script averages over energy, so counts and shares are approximate.", "A shell's centre is the mean energy of the middle 80% of its filled states, over all its element's atoms, and its marks are the means around their 10% and 90% points. Its count includes its share of the bonds, so a formally empty shell has one too.", "Energies are from the Fermi level, and states are counted down to −12 eV, or −17 for Y 4d. A shell may have gaps between its marks, so its centre is a mean and needn't be a level. Weight in a distant band can pull a mark far out, and the centre too.", "Densities of states are of both spins, and are converged to about 5%, except beside narrow peaks and in dips. Those at the Fermi level are averaged over about 0.1 eV, so beside a steep edge they take in its tail.", "The rest of the states lies in shells that aren't named, such as most elements' outer s, or in no orbital, as between the atoms. Most metals' empty p shells aren't projected on, so their neighbours' counts and shares take in part of that weight.", "The d shell of Y is wide enough to take in part of the neighbours' states, so its weight in the filled states and at the Fermi level can be too high."], "structure": {"cell": {"a": 4.855, "c": 3.457}, "sites": [["Y", "2e", 0, 0.5, 0.5], ["Ru", "1a", 0, 0, 0], ["Pd", "1c", 0.5, 0.5, 0]], "relaxed_in": "r²SCAN", "starting_structure": "a calculated one from the Open Quantum Materials Database"}, "values": {"filled_shells": {"Y 4d": {"electrons_per_atom": 2.0, "centre_eV": -2.21, "lower_mark_eV": -3.9, "upper_mark_eV": -0.5}, "Ru 4d": {"electrons_per_atom": 7.6, "centre_eV": -1.59, "lower_mark_eV": -2.8, "upper_mark_eV": -0.8}, "Pd 4d": {"electrons_per_atom": 9.3, "centre_eV": -3.55, "lower_mark_eV": -4.1, "upper_mark_eV": -2.5}}, "states_at_the_fermi_level_per_eV_per_atom": 0.46, "mean_states_per_eV_per_atom_in_ranges_from_the_fermi_level": {"−1.5 to 0 eV": 1.0, "−0.3 to 0 eV": 0.43, "0 to 0.3 eV": 0.48, "0 to 1.5 eV": 0.61}, "shares_at_the_fermi_level_percent": {"Y 4d": 44, "Ru 4d": 23, "Pd 4d": 11, "the rest": 22}, "states_at_the_fermi_level_per_eV_per_atom_of_its_element": {"Y 4d": 0.4, "Ru 4d": 0.43, "Pd 4d": 0.2}}, "ground_state": {"method": "r²SCAN", "program": "our DFT code", "energy_above_hull_meV_per_atom": 43, "magnetic_order": "none"}, "notes_on_the_results": {"notes": ["Within 1.5 eV of the Fermi level the density of states, per eV and atom and averaged over about 0.1 eV, is highest (1.86) at −1.30 eV. It stays above half of that from −2.23 to −0.78 eV, which reaches beyond those 1.5 eV. Within 1.5 eV of the Fermi level it is lowest (0.42) at −0.25 eV.", "The remaining notes are on the crystal's structure and ground state.", "The crystal lies 43 meV per atom above another structure of this formula, one from OQMD in space group P4/mmm too but with its atoms arranged differently."]}, "run_times": {"this_property": ["Our DFT code, r²SCAN single point with density of states (4 atoms, 640 k-points, 3,724-point k-mesh for the density of states): 34 s on 4 vCPUs (Intel Xeon)."]}}